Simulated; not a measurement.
{"fragment": "AlHI2", "formula": "AlHI2", "face": "Al₃Ti(110)", "about": "Part of a network of reactions for the thermal atomic layer deposition of Al3Ti on itself. The slab was cut from the crystal at rev-vdW-DF2's lattice (a = 3.833, c = 8.610 Å), and is 8.1 Å thick, with its lowest 57% of atoms held and Al outermost. In rev-vdW-DF2 it had the lowest surface energy of 23 endings of 9 low-index faces that aren't polar, each in its smallest cell, at chemical potentials midway between those of the film's equilibria with its two neighbouring solids. In rev-vdW-DF2's tests of this slab with Cl, CO and an adatom, a finer k-mesh than the energies' moved an energy of adsorption by up to 0.03 eV (1.9%), a wider cell (where the site was the same) by 0.007 eV (0.5%), and more held layers by 0.07 eV (4.5%), where the percentages are of those energies' mean size.", "method": "Plane-wave PAW DFT. rev-vdW-DF2 made the structures and vibrations, from starts that learned potentials proposed, and r²SCAN+rVV10, optB88-vdW and RPBE are single points on those structures. optB88-vdW is close kin to rev-vdW-DF2, so their agreement shows little, and RPBE has no dispersion, so it binds large fragments too weakly. A star marks what is adsorbed. Each fragment is alone in its cell on a clean face, where a film that grows is crowded and rough. Energies are electronic, with no zero-point energy unless they say so. The slab is Al66Ti18, with its lowest 48 atoms held, in a cell of 1.40 nm² by 25 Å, with a dipole correction. Its k-mesh is 2×2 shifted for structures and 3×3 shifted for energies, which are extrapolated from a Gaussian smearing of 0.2 eV. Each energy had a search for lower electronic states. rev-vdW-DF2's also tested for a magnet, and the other methods have spin only where it found one. Free molecules and solids were relaxed in rev-vdW-DF2 too, in cells and meshes of their own, and each method has one cutoff for them and the slab. Atoms count as bonded within 1.22 times the sum of their covalent radii plus 0.1 Å, and hollows of different stacking aren't told apart. Wavenumbers are with the slab held still, so by the reduced mass the stretch of a bond to one of its atoms is too low, by up to about half where that atom is much the lighter.", "search": "The learned potential PET-MAD relaxed 112 starts, which were made by docking it at random sites. It then tried 64 changes to the lowest. Another learned potential relaxed 144 more starts. DFT relaxed 2 of the proposed structures.", "known_errors": ["Against 9 binding energies of H, O and small molecules on Ru, Rh and Ir, derived from measurements, the mean absolute error was 0.33 eV (29% of the mean size) in rev-vdW-DF2, 0.49 (43%) in r²SCAN+rVV10, 0.33 (29%) in optB88-vdW and 0.29 (25%) in RPBE. In rev-vdW-DF2, all of them were too strong. RPBE's error is mostly that of NH₃ and two alkanes, which it binds too weakly or not at all. In rev-vdW-DF2, 7 differences between them of over 0.2 eV (0.61 on average) were 25% off, and 100% had the right sign. So rev-vdW-DF2 missed our pass mark (0.2 eV and 25%, with differences under 50% off and 85% right in sign). Trends between faces are barely tested. No measured case had a halogen, a precursor or a large ligand, or was on Mo or a compound.", "In all 26 whole reactions that were checked against tabulated enthalpies (of metal halides, carbonyls and RuO₄), all four methods put the way from the gaseous precursor to the film too far uphill, by a mean 1.6 to 1.9 eV a molecule (47% to 57% of the mean size). Their spread doesn't show this error, and how it's shared among the steps is unknown.", "A random 75 early fragments were searched again, about three times as hard and from another seed. In rev-vdW-DF2 that found a state over 0.1 eV lower (3% of a mean formation energy) in 6 of them, by at most 0.8 eV. The larger ones among them had had about 50 to 65 starts on PET-MAD, where later ones have 112."], "first_starts_that_became_something_else_on_PET-MAD": {"AlHI* + I*": 11, "AlI2* + H*": 10, "AlH* + 2 I*": 1, "AlI* + H* + I*": 1}, "adsorption_energy_eV": {"reaction": "AlHI2(g) → AlHI2*", "rev-vdW-DF2": -2.33, "r²SCAN+rVV10": -2.49, "optB88-vdW": -2.27, "RPBE": -1.52, "range": "0.97 eV, 45% of their mean size (0.22 eV without RPBE)", "signs": "agree"}, "formation_energy_eV": {"reaction": "Al(solid) + 2 HI(g) → AlHI2* + 0.5 H2(g)", "rev-vdW-DF2": -3.75, "r²SCAN+rVV10": -3.94, "optB88-vdW": -3.91, "RPBE": -2.96, "range": "0.98 eV, 27% of their mean size (0.19 eV without RPBE)", "signs": "agree"}, "desorption": {"about": "Whole, by detailed balance with an ideal gas, assuming that every collision sticks with no barrier, on 15 sites a nm². It may react sooner. The adsorbate's atoms vibrate harmonically on a rigid slab, with imaginary modes and those under 50 cm⁻¹ raised to that, which understates the entropy of what is loosely bound.", "°C": [200, 300, 400], "rev-vdW-DF2_zero_point_change_on_adsorbing_eV": 0.02, "free_energy_of_adsorption_at_10_Pa_eV": {"rev-vdW-DF2": [-0.96, -0.69, -0.42], "r²SCAN+rVV10": [-1.12, -0.85, -0.58], "optB88-vdW": [-0.9, -0.63, -0.36], "RPBE": [-0.15, 0.13, 0.4]}, "log10_rate_constant_per_s": {"rev-vdW-DF2": [-6.5, -2.4, 0.5], "r²SCAN+rVV10": [-8.2, -3.8, -0.7], "optB88-vdW": [-5.9, -1.9, 0.9], "RPBE": [2.1, 4.8, 6.6], "range": [10.3, 8.6, 7.3], "range_without_RPBE": [2.3, 1.9, 1.6]}}, "in_rev-vdW-DF2": {"bonded": "Al to 4 Al and 1 Ti; H to 1 Al; I to 1 Al (×2)", "bonds_to_the_slab_Å": {"Al1–Al(s)": [2.64, 2.86, 2.93, 3.15], "Al1–Ti(s)": [2.67], "H2–Al(s)": [1.75], "I3–Al(s)": [2.9], "I4–Al(s)": [2.94]}, "own_bonds_Å": {"Al1–H2": 1.79, "Al1–I3": 2.69, "Al1–I4": 2.69}, "bader_charge_e": -1.2, "bader_charges_e": {"Al1": 1.05, "H2": -0.85, "I3": -0.7, "I4": -0.69}, "work_function_eV": {"clean": 4.3, "with_it": 4.56}, "d_band_centre_of_the_bonded_atoms_when_clean_eV": 1.23, "largest_move_of_a_slab_atom_Å": 0.13, "wavenumbers_cm-1": "24 30 40 62 74 95 197 264 300 580 1076 1265", "structure_Å": "Al1 0.00 0.00 1.34; H2 1.13 1.34 1.73; I3 1.12 -1.87 2.91; I4 -1.86 1.20 2.87; Ti(s) -0.24 -0.21 -1.30; Al(s) -1.61 -2.33 -0.04; Al(s) 1.19 2.00 0.10; Al(s) 1.15 -2.37 0.06; Al(s) -1.63 1.95 0.04"}, "run_times": ["a search for a fragment's poses with the learned potential PET-MAD (88 atoms): 523 s on 16 vCPUs (Intel Xeon).", "relaxations with a learned potential, and not DFT (88 atoms): 15 s on one shared H100.", "rev-vdW-DF2 relaxation of a slab, 3 runs (84 to 88 atoms): 22 to 79 s each on 16 vCPUs (AMD EPYC).", "rev-vdW-DF2 single point on a slab, with a search for lower electronic states, 3 runs (84 to 88 atoms): 16 to 269 s each on 16 vCPUs (AMD EPYC, Intel Xeon).", "r²SCAN+rVV10 single point on a slab, with a search for lower electronic states, 2 runs (84 to 88 atoms): 87 to 90 s each on 16 vCPUs (AMD EPYC).", "optB88-vdW single point on a slab, with a search for lower electronic states, 2 runs (84 to 88 atoms): 23 to 45 s each on 16 vCPUs (AMD EPYC).", "RPBE single point on a slab, with a search for lower electronic states, 2 runs (84 to 88 atoms): 21 to 35 s each on 16 vCPUs (AMD EPYC).", "rev-vdW-DF2 force constants of an adsorbate by finite differences in the DFT code (88 atoms): 219 s on 16 vCPUs (AMD EPYC)."]}